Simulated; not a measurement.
{"formula": "TlScCl4", "space_group": "P2/c", "property": "band gap", "method": {"name": "HSE06, without phonons or spin–orbit coupling, but for the values that name the coupling", "program": "dft"}, "notes": ["HSE06's band edges were sought on its k-mesh, at points where the ground state's bands lie at or near their edges, and where its own levels pointed to a narrower gap. So a place that symmetry doesn't fix is usually taken from those bands, and is only rough.", "The change that spin–orbit coupling makes to the gap is from HSE06 made self-consistent with it.", "In our tests on five halides of Tl or Pb, HSE06's gap with the coupling was 0.4 to 1.0 eV narrower than the measured one.", "Coordinates of k are in the reciprocal axes of the conventional cell."], "values": {"band_gap_eV": 4.46, "gap_type": "indirect", "valence_top_at": "zone-boundary point k = (0.5, 0.5, 0)", "conduction_bottom_at": "near k = (0.1, 0.5, −0.37)", "least_direct_gap_eV": 4.54, "least_direct_gap_at": "zone-boundary point k = (0.5, 0.5, 0)", "band_gap_with_spin_orbit_eV": 4.33, "least_direct_gap_with_spin_orbit_eV": 4.42}, "structure": {"cell": {"a": 6.504, "b": 8.602, "c": 6.276, "beta": 83.75}, "sites": [["Tl", "2e", 0, 0.1364, 0.25], ["Sc", "2f", 0.5, 0.633, 0.25], ["Cl", "4g", 0.2724, 0.1735, 0.6332], ["Cl", "4g", 0.2821, 0.4153, 0.0964]], "relaxed_in": "r²SCAN+rVV10", "starting_structure": "a calculated one, made by putting other elements into a structure from the Materials Project or the Crystallography Open Database and relaxing it with the learned potential PET-OMat"}, "ground_state": {"method": "r²SCAN+rVV10", "program": "dft", "energy_above_hull_meV_per_atom": 47, "band_gap_eV": 3.62, "band_gap_with_spin_orbit_eV": 3.54, "magnetic_order": "none"}, "notes_on_the_results": {"notes": ["The remaining notes are on the crystal's structure and ground state.", "Another structure of this formula, one built by analogy with a form of NaScCl₄, in space group Pbcn, lies 13 meV per atom below the crystal."], "on_the_method": {"known_error": "In our tests on ten ionic halides to which it gave 4 to 6 eV, HSE06 was 1.1 to 2.6 eV narrower than the measured band gap."}}, "run_times": {"this_property": ["HSE06 single point with band energies, 2 runs (12 atoms): 7 s (12 k-points, bands at 2 k-points) and 17 s (20 k-points, bands at 9 k-points) on 16 vCPUs.", "HSE06+SOC single point with band energies (12 atoms, 12 k-points, bands at 2 k-points): 37 s on 16 vCPUs (AMD EPYC).", "Together these used 16 vCPU-minutes."]}}